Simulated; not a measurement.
{"formula": "Rb2CuMnS4", "space_group": "Fddd", "property": "electric field gradients and quadrupole couplings", "method": {"name": "r²SCAN+rVV10", "program": "dft", "known_error": "In our tests on 74 crystals, none a known magnet or with a U, 83 quadrupole couplings lay typically 10% from the measured ones, but small ones can be far off, and in four salts with nearly degenerate d orbitals Fe's Mössbauer splittings were mostly 1.6 to 3 times too large."}, "notes": ["The gradients are for atoms at rest. Vzz is the tensor's principal value of largest size. A coupling is the size of eQVzz/h, for the isotope's tabulated quadrupole moment Q (Stone, IAEA, INDC(NDS)-0833, 2021).", "The gradients are those of the magnetic state, whose order, uneven filling of the orbitals or slight distortion can give a site a gradient or an asymmetry that the structure's symmetry forbids. Where it makes a site's atoms differ, the largest is given. An NQR line leaves out the hyperfine field of that order, which would split it.", "The remaining notes are on the crystal's structure and ground state.", "r²SCAN+rVV10 can choose the wrong magnetic order, or give one to a crystal that really has none."], "caution": "Some of these results are doubtful; see the notes after them.", "values": {"sites": {"Rb": {"Vzz_1e21_V_per_m2": 3.81, "asymmetry": 0.7, "isotope": "87Rb", "quadrupole_coupling_size_MHz": 12.3, "highest_NQR_line_MHz": 6.63}, "Cu": {"Vzz_1e21_V_per_m2": -0.63, "asymmetry": 0.25, "Vzz_axis": "along a", "isotope": "63Cu", "quadrupole_coupling_size_MHz": 3.36, "highest_NQR_line_MHz": 1.7}, "Mn": {"Vzz_1e21_V_per_m2": -0.72, "asymmetry": 0.06, "isotope": "55Mn", "quadrupole_coupling_size_MHz": 5.72, "highest_NQR_line_MHz": 1.72}, "S": {"Vzz_1e21_V_per_m2": -7.02, "asymmetry": 0.83, "isotope": "33S", "quadrupole_coupling_size_MHz": 11.8, "highest_NQR_line_MHz": 6.53}}}, "structure": {"origin_choice": 2, "cell": {"a": 5.483, "b": 12.918, "c": 22.981}, "sites": [["Rb", "16g", 0.125, 0.125, 0.3027], ["Cu", "8a", 0.125, 0.125, 0.125], ["Mn", "8b", 0.125, 0.125, 0.625], ["S", "32h", 0.106, 0.2808, 0.8221]], "relaxed_in": "r²SCAN+rVV10", "starting_structure": "a calculated one from the Alexandria database"}, "ground_state": {"method": "r²SCAN+rVV10", "program": "dft", "energy_above_hull_meV_per_atom": 37, "magnetic_order": "ferromagnetic"}, "notes_on_the_results": {"notes": ["By Löwdin's projections, Cu's d orbitals hold 9.64 electrons, and dxy + dx²−y² − (dxz + dyz)/2 − dz² is +0.05, with z along the axis of Vzz. These counts move charge from anions to cations, so they compare only between sites with like neighbours, and to about 0.03 electron. A positive imbalance makes Vzz more positive, but uneven p orbitals, which aren't counted, often outweigh it.", "Where the asymmetry is near 1, Vzz's sign and axis say little.", "The remaining notes are on the crystal's structure and ground state.", "Calculated moments can open a gap as narrow as this crystal's in one that is really a metal, as r²SCAN's do in TaSe₂, though a real gap may also be wider."]}, "run_times": {"this_property": ["r²SCAN+rVV10 single point with electric field gradients (16 atoms, 160 k-points, spin-polarised): 95 s on 16 vCPUs (Intel Xeon).", "r²SCAN+rVV10 single point (16 atoms, 160 k-points, spin-polarised): 85 s on 16 vCPUs (Intel Xeon).", "Together these used 48 vCPU-minutes."]}}